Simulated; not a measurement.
{"formula": "AgCuIn2Te2Se2", "space_group": "C2", "property": "lattice thermal conductivity", "of": {"temperature_K": 300}, "method": {"name": "the phonons' Boltzmann equation with three-phonon, four-phonon and isotope scattering, and wave-like tunnelling between branches, on forces from r²SCAN+rVV10", "program": "The DFT code, phono3py 4.13 and FourPhonon 1.3, with our own scripts for the force constants", "known_error": "In our test of r²SCAN near 300 K on 44 crystals that are bonded in three dimensions, it lay typically 13% above single crystals' measured values and 50% above polycrystals', and one in ten was off by a factor of 2."}, "notes": ["Ag and Cu are ordered here on sites with like surroundings, over which a real sample may mix them at random. The conductivity is the ordered model's. Scattering by disorder is left out, so the disordered alloy's may be several times lower, above all where it mixes unlike masses.", "The conductivity is a mean over directions, for the perfect lattice as it is at 0 K, whether or not that survives to this temperature.", "The force constants were fitted to the forces in 178 randomly displaced supercells, without the long-range forces of Born charges, for which the crystal's gap in r²SCAN+rVV10 is too narrow.", "The strongest bonds set the cubic forces' share, which says little of a loosely held atom.", "The carriers' medians are weighted by the heat that each mode carries, and that of the free path needn't be the product of the other two. These medians follow whichever modes still carry the heat, so more scattering can raise them.", "Branches are counted from the lowest at each wavevector.", "The phonons' mesh has 1,638 wavevectors, and a listed mode's share of the heat is that of all its equivalent wavevectors together. The modes nearest Γ also stand for the longer waves that the mesh misses, so their shares, and those of the lowest frequencies, depend on the mesh. The four-phonon rates are sampled at random, so the lifetime and share of a mode that is scattered mostly that way can be far off.", "Tunnelling between branches is in the conductivity, and is left out of the shares of the heat and of the medians.", "The grains' walls are taken to scatter every phonon. The values by axis within one grain have the bulk crystal's tunnelling.", "An element's sites are numbered in the order in which the structure lists them.", "Wavevectors q are in the reciprocal axes of the conventional cell.", "The values leave out spin–orbit coupling.", "The remaining notes are on the crystal's structure and ground state.", "The ground state's two gaps alone don't show whether spin–orbit coupling has inverted the bands.", "r²SCAN+rVV10 puts Cu's and Ag's filled d levels too high, so such a compound's gap is typically 0.6 to 1.1 eV too narrow, and can close.", "With spin–orbit coupling a gap in r²SCAN+rVV10 is usually too narrow, unless the bands are inverted, so it needn't be nearer the real one than the gap without."], "values": {"conductivity_W_per_m_K": 2.1, "conductivity_by_axis_W_per_m_K": {"a": 2.1, "b": 1.8, "c": 2.2}, "principal_conductivities_W_per_m_K": [1.8, 2.1, 2.3], "isotopically_pure_conductivity_W_per_m_K": 2.1, "conductivity_in_100_nm_grains_W_per_m_K": 1.2, "conductivity_by_axis_within_one_100_nm_grain_W_per_m_K": {"a": 1.2, "b": 1.0, "c": 1.3}, "frequency_below_which_heat_is_carried_in_100_nm_grains_cm-1": {"50%": 31, "90%": 84}, "percent_of_heat_by_the_lowest_three_branches_in_100_nm_grains": 58, "lattice_thermal_diffusivity_mm2_per_s": 1.5, "isochoric_heat_capacity_MJ_per_m3_K": 1.4, "heat_carriers": {"median_free_path_nm": 72, "median_speed_km_per_s": 1.7, "median_lifetime_ps": 42, "percent_of_heat_capacity_that_carries_half_the_heat": 0.5}, "frequency_below_which_heat_is_carried_cm-1": {"50%": 22, "90%": 68}, "percent_of_heat_by_frequency_cm-1": {"0 to 10": 12, "10 to 20": 32, "20 to 30": 24, "30 to 40": 8, "40 to 50": 7, "50 to 60": 5, "60 to 70": 2, "70 to 80": 3, "80 to 90": 3, "over 90": 4}, "percent_of_heat_by_branch": {"1": 33, "2": 27, "3": 14, "4": 3, "5": 4, "6": 3, "7 to 24": 16}, "modes_that_carry_the_most_heat": [{"branch": 1, "at": "q = (1/9, 0, −4/117)", "equivalent_wavevectors": 2, "frequency_cm-1": 7, "speed_km_per_s": 2.0, "lifetime_ps": 360, "percent_of_heat": 2.8}, {"branch": 3, "at": "q = (0, 1/7, 0)", "equivalent_wavevectors": 2, "frequency_cm-1": 13, "speed_km_per_s": 3.3, "lifetime_ps": 140, "percent_of_heat": 2.4}, {"branch": 1, "at": "q = (1/9, 1/7, −1/9)", "equivalent_wavevectors": 4, "frequency_cm-1": 10, "speed_km_per_s": 1.7, "lifetime_ps": 180, "percent_of_heat": 2.1}, {"branch": 3, "at": "q = (1/9, 0, −4/117)", "equivalent_wavevectors": 2, "frequency_cm-1": 16, "speed_km_per_s": 3.5, "lifetime_ps": 81, "percent_of_heat": 1.9}, {"branch": 3, "at": "q = (1/9, 1/7, −4/117)", "equivalent_wavevectors": 4, "frequency_cm-1": 22, "speed_km_per_s": 3.5, "lifetime_ps": 46, "percent_of_heat": 1.9}, {"branch": 2, "at": "q = (1/9, 1/7, −4/117)", "equivalent_wavevectors": 4, "frequency_cm-1": 10, "speed_km_per_s": 2.0, "lifetime_ps": 150, "percent_of_heat": 1.9}, {"branch": 2, "at": "q = (1/9, 0, −1/9)", "equivalent_wavevectors": 2, "frequency_cm-1": 12, "speed_km_per_s": 1.9, "lifetime_ps": 190, "percent_of_heat": 1.8}, {"branch": 2, "at": "q = (0, 1/7, 0)", "equivalent_wavevectors": 2, "frequency_cm-1": 8, "speed_km_per_s": 1.9, "lifetime_ps": 300, "percent_of_heat": 1.7}], "heat_capacity_weighted_anharmonic_linewidth_percent_of_frequency": 3.6, "cubic_forces_at_classical_thermal_displacements_percent_of_harmonic": 23, "four_phonon_percent_of_heat_carrying_phonons_scattering": 27, "tunnelling_percent_of_conductivity": 5}, "structure": {"cell": {"a": 8.601, "b": 12.203, "c": 6.131, "beta": 134.63}, "sites": [["Ag", "2a", 0, 0, 0], ["Cu", "2b", 0, 0.2774, 0.5], ["In", "2a", 0, 0.5085, 0], ["In", "2b", 0, 0.7693, 0.5], ["Te", "4c", 0.2244, 0.1469, 0.961], ["Se", "4c", 0.2337, 0.384, 0.4908]], "relaxed_in": "r²SCAN+rVV10", "starting_structure": "a calculated one from the Materials Project"}, "ground_state": {"method": "r²SCAN+rVV10", "program": "dft", "energy_above_hull_meV_per_atom": 26, "magnetic_order": "none"}, "notes_on_the_results": {"notes": ["The direction of the lowest principal value lies along b.", "The conductivity would be 41% higher without four-phonon scattering, and 1% lower in the relaxation-time approximation.", "Our own correction for the longest sound waves, which phono3py's mesh samples poorly, gives 13% of the conductivity.", "Tunnelling isn't calculated again for the mean values without four-phonon scattering, with one isotope of each element and in grains, but is held at 0.09 W/(m K).", "By the fitted force constants, the lowest optical mode at Γ is 34 cm⁻¹, with 35% of its kinetic energy on Ag, 20% on Te, 15% on In (13% on In2), 15% on Se and 15% on Cu; and the lowest mode of the waves that double the cell, at q = (1, 0, 1/2), is 28 cm⁻¹, moving the atoms mostly along a, with 44% of its kinetic energy on Te, 39% on Ag and 14% on In (14% on In1). Under 40 cm⁻¹ the fit can be off by tens of cm⁻¹, and can hide a weak instability.", "A separate calculation of its harmonic spectrum, by frozen waves, found no imaginary mode at its own wavevectors."]}, "run_times": {"this_property": ["Drawing of randomly displaced supercells: 1 s on 4 vCPUs (Intel Xeon).", "r²SCAN+rVV10 single point, 32 runs: from 3 s (32 atoms, 24 k-points) to 5 s (40 atoms, 60 k-points) on one H100 GPU, summing to 2.1 min.", "r²SCAN+rVV10 single point, 81 runs: from 13 s (32 atoms, 16 k-points) to 1.9 min (40 atoms, 60 k-points) on 16 vCPUs, summing to 39 min.", "r²SCAN+rVV10 single point, 69 runs: from 38 s (24 atoms, 36 k-points) to 6.2 min (32 atoms, 32 k-points) on 4 vCPUs, summing to 2.1 h.", "phono3py and FourPhonon, phonon Boltzmann transport with three-phonon scattering and randomly sampled four-phonon processes, after a fit of force constants to given forces (8 atoms, 1,638 three-phonon q-points): 7.8 min on 16 vCPUs (AMD EPYC).", "Together these used 21 vCPU-hours and 2.1 min of an H100."]}}